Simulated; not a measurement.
{"series": "Guests in Hf, on the host's site", "what_changes": "the guest", "about": "These values are gathered from the members' own records, and the series may have further members that aren't given here. A pair of members is compared in the methods that have both. The methods disagree on it if two put it in opposite orders, each by more than any stated margin, and it's otherwise too close to tell if one is within that margin. Signs are counted likewise. A percentage is null where the mean size is within the margin. Agreement between methods doesn't show that they're right.", "quantities": [{"quantity": "the solution energy from the guest's element, with the replaced atom going to its own pure element, in eV", "methods_and_checks": ["Calculated in the DFT code at 0 K, at r²SCAN's structures, which began from a learned potential's search. The other methods are single points. These solution energies haven't been checked against measurements."], "members": [{"member": "Li", "r²SCAN": 0.9, "PBEsol": 0.78, "RPBE": 0.74, "optB86b-vdW": 0.78}, {"member": "Be", "r²SCAN": 0.93, "PBEsol": 0.85, "RPBE": 0.91, "optB86b-vdW": 0.85}, {"member": "Na", "r²SCAN": 1.96, "PBEsol": 1.88, "RPBE": 1.85, "optB86b-vdW": 1.82}, {"member": "Mg", "r²SCAN": 0.29, "PBEsol": 0.29, "RPBE": 0.25, "optB86b-vdW": 0.29}, {"member": "Al", "r²SCAN": -0.67, "PBEsol": -0.63, "RPBE": -0.58, "optB86b-vdW": -0.61}, {"member": "Si", "r²SCAN": -0.59, "PBEsol": -0.83, "RPBE": -0.5, "optB86b-vdW": -0.67}, {"member": "K", "r²SCAN": 3.91, "PBEsol": 3.64, "RPBE": 3.85, "optB86b-vdW": 3.53}, {"member": "Sc", "r²SCAN": -0.1, "PBEsol": -0.1, "RPBE": -0.09, "optB86b-vdW": -0.12}, {"member": "Ti", "r²SCAN": 0.15, "PBEsol": 0.15, "RPBE": 0.14, "optB86b-vdW": 0.15}, {"member": "V", "r²SCAN": 0.76, "PBEsol": 1.08, "RPBE": 0.9, "optB86b-vdW": 1.03}, {"member": "Cr", "r²SCAN": 0.82, "PBEsol": 1.32, "RPBE": 0.97, "optB86b-vdW": 1.21}, {"member": "Mn", "r²SCAN": 0.24, "PBEsol": 0.86, "RPBE": 0.5, "optB86b-vdW": 0.73}, {"member": "Fe", "r²SCAN": 0.99, "PBEsol": 1.09, "RPBE": 0.94, "optB86b-vdW": 1.02}, {"member": "Co", "r²SCAN": 0.86, "PBEsol": 0.87, "RPBE": 0.8, "optB86b-vdW": 0.81}, {"member": "Ni", "r²SCAN": 0.7, "PBEsol": 0.5, "RPBE": 0.45, "optB86b-vdW": 0.44}, {"member": "Cu", "r²SCAN": 0.67, "PBEsol": 0.54, "RPBE": 0.51, "optB86b-vdW": 0.5}, {"member": "Zn", "r²SCAN": 0.05, "PBEsol": 0.0, "RPBE": 0.04, "optB86b-vdW": -0.01}, {"member": "Ga", "r²SCAN": -0.61, "PBEsol": -0.66, "RPBE": -0.5, "optB86b-vdW": -0.59}, {"member": "Ge", "r²SCAN": -0.64, "PBEsol": -0.83, "RPBE": -0.54, "optB86b-vdW": -0.72}, {"member": "Y", "r²SCAN": 0.48, "PBEsol": 0.4, "RPBE": 0.43, "optB86b-vdW": 0.38}, {"member": "Zr", "r²SCAN": 0.01, "PBEsol": 0.0, "RPBE": 0.0, "optB86b-vdW": 0.0}, {"member": "Nb", "r²SCAN": 0.59, "PBEsol": 0.59, "RPBE": 0.56, "optB86b-vdW": 0.57}, {"member": "Mo", "r²SCAN": 1.11, "PBEsol": 1.06, "RPBE": 1.04, "optB86b-vdW": 1.01}, {"member": "Ru", "r²SCAN": 0.1, "PBEsol": 0.15, "RPBE": 0.08, "optB86b-vdW": 0.08}, {"member": "Rh", "r²SCAN": -0.49, "PBEsol": -0.48, "RPBE": -0.52, "optB86b-vdW": -0.52}, {"member": "Pd", "r²SCAN": -0.46, "PBEsol": -0.6, "RPBE": -0.54, "optB86b-vdW": -0.61}, {"member": "Ag", "r²SCAN": 0.44, "PBEsol": 0.24, "RPBE": 0.33, "optB86b-vdW": 0.26}, {"member": "Cd", "r²SCAN": 0.12, "PBEsol": 0.04, "RPBE": 0.18, "optB86b-vdW": 0.09}, {"member": "In", "r²SCAN": -0.52, "PBEsol": -0.46, "RPBE": -0.27, "optB86b-vdW": -0.35}, {"member": "Sn", "r²SCAN": -0.96, "PBEsol": -0.92, "RPBE": -0.74, "optB86b-vdW": -0.8}, {"member": "Sb", "r²SCAN": -0.96, "PBEsol": -1.02, "RPBE": -0.74, "optB86b-vdW": -0.87}, {"member": "La", "r²SCAN": 1.18, "PBEsol": 1.0, "RPBE": 1.09, "optB86b-vdW": 1.02}, {"member": "Ta", "r²SCAN": 0.62, "PBEsol": 0.61, "RPBE": 0.59, "optB86b-vdW": 0.59}, {"member": "W", "r²SCAN": 1.43, "PBEsol": 1.34, "RPBE": 1.34, "optB86b-vdW": 1.29}, {"member": "Re", "r²SCAN": 0.83, "PBEsol": 0.87, "RPBE": 0.85, "optB86b-vdW": 0.79}, {"member": "Os", "r²SCAN": 0.25, "PBEsol": 0.36, "RPBE": 0.29, "optB86b-vdW": 0.25}, {"member": "Ir", "r²SCAN": -0.76, "PBEsol": -0.63, "RPBE": -0.69, "optB86b-vdW": -0.72}, {"member": "Pt", "r²SCAN": -1.19, "PBEsol": -1.18, "RPBE": -1.12, "optB86b-vdW": -1.22}, {"member": "Au", "r²SCAN": -0.53, "PBEsol": -0.64, "RPBE": -0.52, "optB86b-vdW": -0.62}, {"member": "Bi", "r²SCAN": -0.06, "PBEsol": -0.17, "RPBE": 0.09, "optB86b-vdW": -0.04}], "agreement": {"margin": 0.05, "PBEsol against r²SCAN": {"on_each_member's_sign": {"agree": 37, "disagree": 0, "too_close_to_tell": 3}, "on_each_pair's_order": {"agree": 703, "disagree": 27, "too_close_to_tell": 50}, "mean_difference": -0.0122, "mean_absolute_difference_as_percent_of_the_mean_size": 15.8, "mean_absolute_difference_in_changes_between_members_as_percent_of_their_mean_size": 17.3}, "RPBE against r²SCAN": {"on_each_member's_sign": {"agree": 37, "disagree": 1, "too_close_to_tell": 2}, "on_each_pair's_order": {"agree": 715, "disagree": 11, "too_close_to_tell": 54}, "mean_difference": 0.013, "mean_absolute_difference_as_percent_of_the_mean_size": 12.4, "mean_absolute_difference_in_changes_between_members_as_percent_of_their_mean_size": 13.1}, "optB86b-vdW against r²SCAN": {"on_each_member's_sign": {"agree": 37, "disagree": 0, "too_close_to_tell": 3}, "on_each_pair's_order": {"agree": 711, "disagree": 20, "too_close_to_tell": 49}, "mean_difference": -0.0208, "mean_absolute_difference_as_percent_of_the_mean_size": 14.9, "mean_absolute_difference_in_changes_between_members_as_percent_of_their_mean_size": 16.1}}}, {"quantity": "the migration barrier of the guest and a vacancy as a pair, along the easiest direction, in eV", "methods_and_checks": ["Calculated in the DFT code at 0 K, at r²SCAN's structures, which began from a learned potential's search. The other methods are single points. In metals, solutes' activation energies by vacancies were on average 6% off the measured ones, and their differences 74%. That misses our mark for the differences."], "members": [{"member": "Li", "r²SCAN": 0.95, "PBEsol": 0.83, "RPBE": 0.88, "optB86b-vdW": 0.84}, {"member": "Be", "r²SCAN": 0.9, "PBEsol": 0.87, "RPBE": 0.78, "optB86b-vdW": 0.8}, {"member": "Na", "r²SCAN": 1.13, "PBEsol": 1.02, "RPBE": 1.02, "optB86b-vdW": 1.02}, {"member": "Mg", "r²SCAN": 1.01, "PBEsol": 0.89, "RPBE": 0.93, "optB86b-vdW": 0.9}, {"member": "Al", "r²SCAN": 1.09, "PBEsol": 1.04, "RPBE": 1.0, "optB86b-vdW": 0.98}, {"member": "Si", "r²SCAN": 1.05, "PBEsol": 1.09, "RPBE": 0.93, "optB86b-vdW": 1.0}, {"member": "K", "r²SCAN": 1.37, "PBEsol": 1.21, "RPBE": 1.24, "optB86b-vdW": 1.19}, {"member": "Sc", "r²SCAN": 1.09, "PBEsol": 0.95, "RPBE": 0.99, "optB86b-vdW": 0.96}, {"member": "Ti", "r²SCAN": 0.92, "PBEsol": 0.99, "RPBE": 0.92, "optB86b-vdW": 0.99}, {"member": "V", "r²SCAN": 0.74, "PBEsol": 0.78, "RPBE": 0.72, "optB86b-vdW": 0.76}, {"member": "Cr", "r²SCAN": 0.85, "PBEsol": 0.82, "RPBE": 0.75, "optB86b-vdW": 0.79}, {"member": "Mn", "r²SCAN": 1.01, "PBEsol": 0.88, "RPBE": 0.84, "optB86b-vdW": 0.86}, {"member": "Fe", "r²SCAN": 0.87, "PBEsol": 0.69, "RPBE": 0.66, "optB86b-vdW": 0.66}, {"member": "Co", "note": "Its own record lists a doubt.", "r²SCAN": 0.88, "PBEsol": 0.8, "RPBE": 0.75, "optB86b-vdW": 0.75}, {"member": "Ni", "r²SCAN": 0.74, "PBEsol": 0.71, "RPBE": 0.64, "optB86b-vdW": 0.66}, {"member": "Cu", "r²SCAN": 0.77, "PBEsol": 0.75, "RPBE": 0.65, "optB86b-vdW": 0.71}, {"member": "Zn", "r²SCAN": 0.9, "PBEsol": 0.8, "RPBE": 0.84, "optB86b-vdW": 0.81}, {"member": "Ga", "r²SCAN": 0.9, "PBEsol": 0.81, "RPBE": 0.82, "optB86b-vdW": 0.8}, {"member": "Ge", "r²SCAN": 0.86, "PBEsol": 0.89, "RPBE": 0.74, "optB86b-vdW": 0.81}, {"member": "Y", "r²SCAN": 1.1, "PBEsol": 0.97, "RPBE": 1.0, "optB86b-vdW": 0.98}, {"member": "Zr", "r²SCAN": 1.08, "PBEsol": 0.93, "RPBE": 0.99, "optB86b-vdW": 0.94}, {"member": "Nb", "r²SCAN": 0.83, "PBEsol": 0.74, "RPBE": 0.77, "optB86b-vdW": 0.74}, {"member": "Mo", "r²SCAN": 0.68, "PBEsol": 0.63, "RPBE": 0.61, "optB86b-vdW": 0.61}, {"member": "Ru", "r²SCAN": 0.86, "PBEsol": 0.84, "RPBE": 0.73, "optB86b-vdW": 0.81}, {"member": "Rh", "r²SCAN": 0.79, "PBEsol": 0.78, "RPBE": 0.69, "optB86b-vdW": 0.73}, {"member": "Pd", "r²SCAN": 0.77, "PBEsol": 0.77, "RPBE": 0.63, "optB86b-vdW": 0.73}, {"member": "Ag", "r²SCAN": 0.95, "PBEsol": 0.84, "RPBE": 0.88, "optB86b-vdW": 0.86}, {"member": "Cd", "r²SCAN": 1.05, "PBEsol": 0.96, "RPBE": 0.88, "optB86b-vdW": 0.92}, {"member": "In", "r²SCAN": 1.1, "PBEsol": 0.96, "RPBE": 0.9, "optB86b-vdW": 0.92}, {"member": "Sn", "r²SCAN": 1.05, "PBEsol": 0.93, "RPBE": 0.96, "optB86b-vdW": 0.94}, {"member": "Sb", "r²SCAN": 1.06, "PBEsol": 0.96, "RPBE": 0.97, "optB86b-vdW": 0.93}, {"member": "La", "r²SCAN": 1.29, "PBEsol": 1.11, "RPBE": 1.14, "optB86b-vdW": 1.11}, {"member": "Hf (the host's own)", "r²SCAN": 1.08, "PBEsol": 0.92, "RPBE": 0.99, "optB86b-vdW": 0.93}, {"member": "Ta", "r²SCAN": 1.1, "PBEsol": 0.98, "RPBE": 1.01, "optB86b-vdW": 0.98}, {"member": "W", "r²SCAN": 0.93, "PBEsol": 0.85, "RPBE": 0.86, "optB86b-vdW": 0.83}, {"member": "Re", "r²SCAN": 1.03, "PBEsol": 0.96, "RPBE": 0.92, "optB86b-vdW": 0.93}, {"member": "Os", "r²SCAN": 1.08, "PBEsol": 1.04, "RPBE": 0.93, "optB86b-vdW": 0.99}, {"member": "Ir", "r²SCAN": 1.0, "PBEsol": 0.98, "RPBE": 0.87, "optB86b-vdW": 0.93}, {"member": "Pt", "r²SCAN": 0.88, "PBEsol": 0.87, "RPBE": 0.74, "optB86b-vdW": 0.81}, {"member": "Au", "r²SCAN": 0.83, "PBEsol": 0.83, "RPBE": 0.74, "optB86b-vdW": 0.78}, {"member": "Bi", "r²SCAN": 1.01, "PBEsol": 0.87, "RPBE": 0.87, "optB86b-vdW": 0.83}], "agreement": {"margin": 0.05, "PBEsol against r²SCAN": {"on_each_member's_sign": {"agree": 41, "disagree": 0}, "on_each_pair's_order": {"agree": 519, "disagree": 13, "too_close_to_tell": 288}, "mean_difference": -0.0741, "mean_absolute_difference_as_percent_of_the_mean_size": 8.6, "mean_absolute_difference_in_changes_between_members_as_percent_of_their_mean_size": 45.3}, "RPBE against r²SCAN": {"on_each_member's_sign": {"agree": 41, "disagree": 0}, "on_each_pair's_order": {"agree": 561, "disagree": 2, "too_close_to_tell": 257}, "mean_difference": -0.107, "mean_absolute_difference_as_percent_of_the_mean_size": 11.1, "mean_absolute_difference_in_changes_between_members_as_percent_of_their_mean_size": 27.8}, "optB86b-vdW against r²SCAN": {"on_each_member's_sign": {"agree": 41, "disagree": 0}, "on_each_pair's_order": {"agree": 537, "disagree": 12, "too_close_to_tell": 271}, "mean_difference": -0.099, "mean_absolute_difference_as_percent_of_the_mean_size": 10.7, "mean_absolute_difference_in_changes_between_members_as_percent_of_their_mean_size": 35.3}}}, {"quantity": "the activation energy with equilibrium vacancies, in eV", "methods_and_checks": ["Calculated in the DFT code at 0 K, at r²SCAN's structures, which began from a learned potential's search. The other methods are single points. In metals, solutes' activation energies by vacancies were on average 6% off the measured ones, and their differences 74%. That misses our mark for the differences."], "members": [{"member": "Li", "r²SCAN": 3.43, "PBEsol": 3.17, "RPBE": 3.1, "optB86b-vdW": 3.15}, {"member": "Be", "r²SCAN": 3.42, "PBEsol": 3.25, "RPBE": 3.05, "optB86b-vdW": 3.15}, {"member": "Na", "r²SCAN": 3.46, "PBEsol": 3.19, "RPBE": 3.08, "optB86b-vdW": 3.18}, {"member": "Mg", "r²SCAN": 3.5, "PBEsol": 3.22, "RPBE": 3.16, "optB86b-vdW": 3.2}, {"member": "Al", "r²SCAN": 3.61, "PBEsol": 3.39, "RPBE": 3.24, "optB86b-vdW": 3.3}, {"member": "Si", "r²SCAN": 3.43, "PBEsol": 3.36, "RPBE": 3.06, "optB86b-vdW": 3.22}, {"member": "K", "r²SCAN": 3.15, "PBEsol": 2.95, "RPBE": 2.84, "optB86b-vdW": 2.92}, {"member": "Sc", "r²SCAN": 3.6, "PBEsol": 3.3, "RPBE": 3.23, "optB86b-vdW": 3.28}, {"member": "Ti", "r²SCAN": 3.43, "PBEsol": 3.33, "RPBE": 3.16, "optB86b-vdW": 3.3}, {"member": "V", "r²SCAN": 3.2, "PBEsol": 3.07, "RPBE": 2.91, "optB86b-vdW": 3.02}, {"member": "Cr", "r²SCAN": 3.34, "PBEsol": 3.18, "RPBE": 3.01, "optB86b-vdW": 3.12}, {"member": "Mn", "r²SCAN": 3.53, "PBEsol": 3.27, "RPBE": 3.11, "optB86b-vdW": 3.2}, {"member": "Fe", "r²SCAN": 3.33, "PBEsol": 3.0, "RPBE": 2.86, "optB86b-vdW": 2.93}, {"member": "Co", "note": "Its own record lists a doubt.", "r²SCAN": 3.26, "PBEsol": 3.04, "RPBE": 2.85, "optB86b-vdW": 2.97}, {"member": "Ni", "r²SCAN": 3.14, "PBEsol": 2.97, "RPBE": 2.78, "optB86b-vdW": 2.9}, {"member": "Cu", "r²SCAN": 3.24, "PBEsol": 3.08, "RPBE": 2.87, "optB86b-vdW": 3.0}, {"member": "Zn", "r²SCAN": 3.38, "PBEsol": 3.14, "RPBE": 3.05, "optB86b-vdW": 3.11}, {"member": "Ga", "r²SCAN": 3.36, "PBEsol": 3.14, "RPBE": 3.02, "optB86b-vdW": 3.09}, {"member": "Ge", "r²SCAN": 3.19, "PBEsol": 3.11, "RPBE": 2.84, "optB86b-vdW": 2.99}, {"member": "Y", "r²SCAN": 3.41, "PBEsol": 3.15, "RPBE": 3.06, "optB86b-vdW": 3.13}, {"member": "Zr", "r²SCAN": 3.55, "PBEsol": 3.24, "RPBE": 3.2, "optB86b-vdW": 3.22}, {"member": "Nb", "r²SCAN": 3.23, "PBEsol": 3.01, "RPBE": 2.91, "optB86b-vdW": 2.97}, {"member": "Mo", "r²SCAN": 3.04, "PBEsol": 2.86, "RPBE": 2.73, "optB86b-vdW": 2.81}, {"member": "Ru", "r²SCAN": 3.21, "PBEsol": 3.04, "RPBE": 2.85, "optB86b-vdW": 2.98}, {"member": "Rh", "r²SCAN": 3.18, "PBEsol": 3.02, "RPBE": 2.81, "optB86b-vdW": 2.94}, {"member": "Pd", "r²SCAN": 3.2, "PBEsol": 3.06, "RPBE": 2.81, "optB86b-vdW": 2.99}, {"member": "Ag", "r²SCAN": 3.38, "PBEsol": 3.13, "RPBE": 3.04, "optB86b-vdW": 3.12}, {"member": "Cd", "r²SCAN": 3.47, "PBEsol": 3.24, "RPBE": 3.03, "optB86b-vdW": 3.15}, {"member": "In", "r²SCAN": 3.5, "PBEsol": 3.24, "RPBE": 3.05, "optB86b-vdW": 3.15}, {"member": "Sn", "r²SCAN": 3.39, "PBEsol": 3.17, "RPBE": 3.05, "optB86b-vdW": 3.13}, {"member": "Sb", "r²SCAN": 3.24, "PBEsol": 3.07, "RPBE": 2.92, "optB86b-vdW": 3.0}, {"member": "La", "r²SCAN": 3.19, "PBEsol": 2.98, "RPBE": 2.89, "optB86b-vdW": 2.95}, {"member": "Hf (the host's own)", "r²SCAN": 3.6, "PBEsol": 3.27, "RPBE": 3.23, "optB86b-vdW": 3.25}, {"member": "Ta", "r²SCAN": 3.53, "PBEsol": 3.27, "RPBE": 3.19, "optB86b-vdW": 3.23}, {"member": "W", "r²SCAN": 3.27, "PBEsol": 3.07, "RPBE": 2.95, "optB86b-vdW": 3.02}, {"member": "Re", "r²SCAN": 3.33, "PBEsol": 3.11, "RPBE": 3.0, "optB86b-vdW": 3.06}, {"member": "Os", "r²SCAN": 3.39, "PBEsol": 3.19, "RPBE": 3.01, "optB86b-vdW": 3.12}, {"member": "Ir", "r²SCAN": 3.31, "PBEsol": 3.15, "RPBE": 2.93, "optB86b-vdW": 3.08}, {"member": "Pt", "r²SCAN": 3.24, "PBEsol": 3.13, "RPBE": 2.84, "optB86b-vdW": 3.04}, {"member": "Au", "r²SCAN": 3.2, "PBEsol": 3.08, "RPBE": 2.86, "optB86b-vdW": 2.99}, {"member": "Bi", "r²SCAN": 3.11, "PBEsol": 2.9, "RPBE": 2.73, "optB86b-vdW": 2.81}], "agreement": {"margin": 0.05, "PBEsol against r²SCAN": {"on_each_member's_sign": {"agree": 41, "disagree": 0}, "on_each_pair's_order": {"agree": 548, "disagree": 22, "too_close_to_tell": 250}, "mean_difference": -0.206, "mean_absolute_difference_as_percent_of_the_mean_size": 6.2, "mean_absolute_difference_in_changes_between_members_as_percent_of_their_mean_size": 43.2}, "RPBE against r²SCAN": {"on_each_member's_sign": {"agree": 41, "disagree": 0}, "on_each_pair's_order": {"agree": 579, "disagree": 4, "too_close_to_tell": 237}, "mean_difference": -0.358, "mean_absolute_difference_as_percent_of_the_mean_size": 10.7, "mean_absolute_difference_in_changes_between_members_as_percent_of_their_mean_size": 27.1}, "optB86b-vdW against r²SCAN": {"on_each_member's_sign": {"agree": 41, "disagree": 0}, "on_each_pair's_order": {"agree": 573, "disagree": 14, "too_close_to_tell": 233}, "mean_difference": -0.263, "mean_absolute_difference_as_percent_of_the_mean_size": 7.9, "mean_absolute_difference_in_changes_between_members_as_percent_of_their_mean_size": 34.1}}}, {"quantity": "the binding energy of the lowest pair of the guest and a vacancy, positive where they attract, in eV", "methods_and_checks": ["Calculated in the DFT code at 0 K, at r²SCAN's structures, which began from a learned potential's search. The other methods are single points. In metals, solutes' activation energies by vacancies were on average 6% off the measured ones, and their differences 74%. That misses our mark for the differences."], "members": [{"member": "Li", "r²SCAN": 0.04, "PBEsol": 0.02, "RPBE": 0.02, "optB86b-vdW": 0.01}, {"member": "Be", "r²SCAN": 0.0, "PBEsol": -0.02, "RPBE": -0.02, "optB86b-vdW": -0.02}, {"member": "Na", "r²SCAN": 0.2, "PBEsol": 0.18, "RPBE": 0.19, "optB86b-vdW": 0.16}, {"member": "Mg", "r²SCAN": 0.03, "PBEsol": 0.03, "RPBE": 0.02, "optB86b-vdW": 0.02}, {"member": "Al", "r²SCAN": 0.0, "PBEsol": 0.0, "RPBE": 0.0, "optB86b-vdW": 0.0}, {"member": "Si", "r²SCAN": 0.14, "PBEsol": 0.08, "RPBE": 0.11, "optB86b-vdW": 0.1}, {"member": "K", "r²SCAN": 0.73, "PBEsol": 0.61, "RPBE": 0.64, "optB86b-vdW": 0.59}, {"member": "Sc", "r²SCAN": 0.01, "PBEsol": 0.0, "RPBE": 0.01, "optB86b-vdW": 0.0}, {"member": "Ti", "r²SCAN": 0.01, "PBEsol": 0.01, "RPBE": 0.01, "optB86b-vdW": 0.01}, {"member": "V", "r²SCAN": 0.06, "PBEsol": 0.06, "RPBE": 0.05, "optB86b-vdW": 0.06}, {"member": "Cr", "r²SCAN": 0.03, "PBEsol": -0.01, "RPBE": -0.02, "optB86b-vdW": -0.01}, {"member": "Mn", "r²SCAN": 0.0, "PBEsol": -0.03, "RPBE": -0.02, "optB86b-vdW": -0.03}, {"member": "Fe", "r²SCAN": 0.05, "PBEsol": 0.04, "RPBE": 0.05, "optB86b-vdW": 0.05}, {"member": "Co", "note": "Its own record lists a doubt.", "r²SCAN": 0.14, "PBEsol": 0.12, "RPBE": 0.14, "optB86b-vdW": 0.1}, {"member": "Ni", "r²SCAN": 0.12, "PBEsol": 0.09, "RPBE": 0.11, "optB86b-vdW": 0.09}, {"member": "Cu", "r²SCAN": 0.05, "PBEsol": 0.03, "RPBE": 0.03, "optB86b-vdW": 0.03}, {"member": "Zn", "r²SCAN": 0.04, "PBEsol": 0.02, "RPBE": 0.03, "optB86b-vdW": 0.02}, {"member": "Ga", "r²SCAN": 0.06, "PBEsol": 0.03, "RPBE": 0.05, "optB86b-vdW": 0.04}, {"member": "Ge", "r²SCAN": 0.19, "PBEsol": 0.12, "RPBE": 0.15, "optB86b-vdW": 0.13}, {"member": "Y", "r²SCAN": 0.21, "PBEsol": 0.18, "RPBE": 0.18, "optB86b-vdW": 0.17}, {"member": "Zr", "r²SCAN": 0.05, "PBEsol": 0.04, "RPBE": 0.04, "optB86b-vdW": 0.03}, {"member": "Nb", "r²SCAN": 0.13, "PBEsol": 0.09, "RPBE": 0.1, "optB86b-vdW": 0.09}, {"member": "Mo", "r²SCAN": 0.16, "PBEsol": 0.12, "RPBE": 0.13, "optB86b-vdW": 0.12}, {"member": "Ru", "r²SCAN": 0.17, "PBEsol": 0.15, "RPBE": 0.13, "optB86b-vdW": 0.14}, {"member": "Rh", "r²SCAN": 0.14, "PBEsol": 0.11, "RPBE": 0.13, "optB86b-vdW": 0.11}, {"member": "Pd", "r²SCAN": 0.09, "PBEsol": 0.06, "RPBE": 0.06, "optB86b-vdW": 0.06}, {"member": "Ag", "r²SCAN": 0.09, "PBEsol": 0.07, "RPBE": 0.08, "optB86b-vdW": 0.07}, {"member": "Cd", "r²SCAN": 0.1, "PBEsol": 0.08, "RPBE": 0.1, "optB86b-vdW": 0.08}, {"member": "In", "r²SCAN": 0.12, "PBEsol": 0.08, "RPBE": 0.1, "optB86b-vdW": 0.09}, {"member": "Sn", "r²SCAN": 0.18, "PBEsol": 0.12, "RPBE": 0.15, "optB86b-vdW": 0.13}, {"member": "Sb", "r²SCAN": 0.34, "PBEsol": 0.24, "RPBE": 0.29, "optB86b-vdW": 0.25}, {"member": "La", "r²SCAN": 0.62, "PBEsol": 0.48, "RPBE": 0.5, "optB86b-vdW": 0.48}, {"member": "Ta", "r²SCAN": 0.1, "PBEsol": 0.07, "RPBE": 0.07, "optB86b-vdW": 0.07}, {"member": "W", "r²SCAN": 0.18, "PBEsol": 0.13, "RPBE": 0.16, "optB86b-vdW": 0.13}, {"member": "Re", "r²SCAN": 0.22, "PBEsol": 0.2, "RPBE": 0.17, "optB86b-vdW": 0.19}, {"member": "Os", "r²SCAN": 0.21, "PBEsol": 0.2, "RPBE": 0.17, "optB86b-vdW": 0.18}, {"member": "Ir", "r²SCAN": 0.21, "PBEsol": 0.18, "RPBE": 0.18, "optB86b-vdW": 0.17}, {"member": "Pt", "r²SCAN": 0.16, "PBEsol": 0.09, "RPBE": 0.15, "optB86b-vdW": 0.09}, {"member": "Au", "r²SCAN": 0.14, "PBEsol": 0.1, "RPBE": 0.12, "optB86b-vdW": 0.11}, {"member": "Bi", "r²SCAN": 0.42, "PBEsol": 0.33, "RPBE": 0.38, "optB86b-vdW": 0.34}], "agreement": {"margin": 0.05, "PBEsol against r²SCAN": {"on_each_member's_sign": {"agree": 27, "disagree": 0, "too_close_to_tell": 13}, "on_each_pair's_order": {"agree": 473, "disagree": 0, "too_close_to_tell": 307}, "mean_difference": -0.036, "mean_absolute_difference_as_percent_of_the_mean_size": 24.2, "mean_absolute_difference_in_changes_between_members_as_percent_of_their_mean_size": 22.2}, "RPBE against r²SCAN": {"on_each_member's_sign": {"agree": 26, "disagree": 0, "too_close_to_tell": 14}, "on_each_pair's_order": {"agree": 488, "disagree": 0, "too_close_to_tell": 292}, "mean_difference": -0.025, "mean_absolute_difference_as_percent_of_the_mean_size": 16.8, "mean_absolute_difference_in_changes_between_members_as_percent_of_their_mean_size": 16.3}, "optB86b-vdW against r²SCAN": {"on_each_member's_sign": {"agree": 27, "disagree": 0, "too_close_to_tell": 13}, "on_each_pair's_order": {"agree": 485, "disagree": 0, "too_close_to_tell": 295}, "mean_difference": -0.0372, "mean_absolute_difference_as_percent_of_the_mean_size": 25.1, "mean_absolute_difference_in_changes_between_members_as_percent_of_their_mean_size": 20.7}}}]}